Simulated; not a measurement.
{"formula": "Nb6CrGa2", "space_group": "P-62m", "property": "optical response and colour of a metal", "method": {"name": "r²SCAN", "program": "dft", "known_error": "In our tests on 21 metals, its reflectance near 633 nm missed the measured one by 4 percentage points in the median, but by 19 to 28 in copper, TiN and AuAl₂, and in an earlier test by 38 in VN."}, "notes": ["The spectrum is that of independent particles, without local fields or spin–orbit coupling. The free electrons' damping isn't calculated, but taken as 0.1 eV. The transitions between bands are smeared by 0.1 eV, and their lifetimes, which would smooth peaks and dips, are left out.", "A reflectance is a flat surface's at normal incidence, and the colour is that of its mirror reflection in daylight. They and ε are means over polarisations. The film is free-standing and has that mean ε, and the sunlight is AM1.5G. The sphere is far smaller than the wavelength, and a value for a range is a mean over photon energy.", "The lowest plasmon is taken as the first energy at which ε₁ rises through zero with an ε₂ under 2, or under 5 if that zero is sharp. The strongest peak of energy loss can lie far higher. Over 8 eV ε₁ often grazes zero, so the plasmon can be many eV wide, and another zero could have counted. Its energy hasn't been tested against measurement.", "The remaining notes are on the crystal's structure and ground state.", "r²SCAN puts the magnetic metals Cr, Fe and Co too low in energy beside many of their compounds, so one that has been made can seem unstable, most of all where that element is among its competing phases."], "structure": {"cell": {"a": 7.26, "c": 3.317}, "sites": [["Nb", "3f", 0.4133, 0, 0], ["Nb", "3g", 0.7421, 0, 0.5], ["Cr", "1a", 0, 0, 0], ["Ga", "2d", "1/3", "2/3", 0.5]], "relaxed_in": "r²SCAN", "starting_structure": "a calculated one from the Alexandria database"}, "values": {"unscreened_plasma_energy_of_free_electrons_eV": 3.54, "least_unscreened_plasma_energy_over_polarisations_eV": 2.37, "polarisation_of_plasmon_and_onset": "along c", "lowest_plasmon_eV": 19.92, "interband_onset_eV": null, "reflectance_percent": {"450 nm": 55, "550 nm": 55, "633 nm": 57, "650 nm": 57}, "permittivity_at_633_nm": {"ε1": 0.6, "ε2": 25}, "interband_ε2": {"0.5 eV": 95, "0.75 eV": 75, "1 eV": 46, "1.25 eV": 33, "1.5 eV": 32, "2 eV": 24, "3 eV": 20, "5 eV": 12}, "colour_CIELAB": {"L*": 79, "a*": 1, "b*": 0, "C*": 1}, "sunlight_absorbed_by_an_opaque_piece_percent": 39, "daylight_through_a_10_nm_film_percent": 19, "width_of_hyperbolic_range_eV": 0.0, "absorption_of_a_small_sphere_in_water_um2_per_um3": {"400 to 700 nm": 11, "700 to 1350 nm": 4.1}, "mean_interband_ε2_from_800_to_2500_nm": 53}, "ground_state": {"method": "r²SCAN", "program": "dft", "energy_above_hull_meV_per_atom": 114, "magnetic_order": "none"}, "notes_on_the_results": {"notes": ["The free electrons' plasma energy is 3.54 eV (2.4 across c and 5.1 along c). The plasmon is given for light polarised along c, where the crystal conducts best. That polarisation's ε₁ first rises through zero at 2.22 eV, but with an ε₂ of 21 that is too damped to count as a plasmon. The lowest zero that is sharp, or has little loss, is the plasmon at 19.92 eV.", "For light polarised along c, the ε₂ of the transitions between bands is already over 1 at 0.3 eV, the lowest energy that is looked at, so no onset is given. A clear window, in which it stays under 1 just above the plasmon, is looked for only where the plasmon lies under 5 eV.", "At 633 nm, by axis, ε is 1.8 + 25i across c and −1.7 + 24i along c.", "The absorption of a small sphere of it in water has no strong, clear peak between 0.5 and 5 eV, but rises to 45 μm² per μm³ by 5 eV. The sphere's plasmon needs ε₁ near −3.5 and a small ε₂.", "From 1.25 eV to 1.71 eV, ε₁ is negative for one polarisation and positive for another, and that is the widest of several such stretches. But to count as hyperbolic it has to be larger in size than ε₂ in both, and no such range is 0.05 eV wide. Within that stretch it comes nearest at 1.52 eV, where ε is 6.7 + 33i across c and −8.4 + 31i along c."]}, "run_times": {"this_property": ["r²SCAN single point with independent-particle optics (9 atoms, 468 k-points, 142 bands, k·p interpolation between the k-points): 81 s on 4 vCPUs (AMD EPYC)."]}}